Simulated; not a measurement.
{"material": "amorphous Ti₀.₆Hf₀.₄O₂ on GaSb", "family": "amorphous insulators on silicon, germanium and other cubic channels", "design": {"channel": "GaSb", "host": "Ti", "guest": "Hf", "share": 0.4, "nitrogen": 0}, "what": "band alignment of amorphous Ti₀.₆Hf₀.₄O₂ and GaSb(001), as the mean of 10 stacks", "method": "A stack is periodic, with two abrupt interfaces on GaSb(001), and has no native oxide, interlayer, hydrogen or fixed charge. Both of the channel's faces end in Ga. The insulator has just enough extra anions to take the electrons of the faces' cut bonds. The insulator was melted and quenched between the faces by the learned potential PET-MAD, with every mass set to 25 u, under restraints that keep the channel whole, its back bonds free of anions, the anions apart and the film unpolarised. Then r²SCAN relaxed it for up to about eight steps at one k-point, with the channel's inner planes held, and lined up the two sides by the potentials at their atoms. The insulator's edges are medians over 6 cells of the glass alone, which PET-MAD quenched and r²SCAN relaxed. They are from PBE0 with 1/ε∞ of exact exchange, in one snapshot of PET-MAD's zero-point and 300 K vibrations. The channel's edges are HSE06's at r²SCAN's lattice, with the valence edge raised as spin–orbit coupling raises r²SCAN's. The code is our DFT code, but for the channel's lattice and spin–orbit shift and the glass's ε∞, which are VASP's. The optical permittivity is from r²SCAN in VASP.", "check_against_measurements": {"summary": "This method failed its check, against internal photoemission from one group on 12 channels and photoemission from seven groups on silicon. Between channels, a change in the insulator's conduction edge over the channel's valence edge was 0.68 eV off (root mean square), where 0.5 was allowed and predicting no change gives 0.70. A change of insulator was 0.69 eV off for electrons, against 0.64, and 0.87 for holes, against 0.92. Without silica, both were about twice as far off as predicting no change. Against internal photoemission, the conduction edges of insulators other than silica lay 0.5 eV too low on silicon, on average, and 0.5 eV too high on germanium. Barriers for holes were 0.7 eV too high on average, and Al₂O₃'s and HfO₂'s on silicon 0.9 to 2.3 eV too high. Nine of the alloy channels weren't compared, SiGe among them. The channel's gap, which the barrier for electrons subtracts, is unchecked, as are the density, the permittivity and the bonds.", "properties": {}}, "caveats": ["The potential feels no long-range field, and it sets where the ions near the interface end up, and so the interface's dipole. Melting eight pairs again in r²SCAN moved their mean barriers by up to 0.7 eV, and the standard errors leave that out.", "A stack has a gap if r²SCAN gives it over 0.3 eV at its one k-point. The others are averaged in, and the mean is unsound if they are the majority.", "By our own rule, a cell is partly crystallised if its cations' strongest Bragg peak is over half a perfect crystal's. Glassy ones have 0.15 to 0.4 of it, and some lie between.", "The hybrid's gaps of these glasses can miss those of real films by about 2 eV either way. Silica's is 9.9 eV against a measured 8.9 (Afanas'ev and Stesmans, 2000)."], "percent_of_stacks_with_a_gap": 100.0, "channel_gap_ev": 0.516, "values": {"electron_barrier_ev": 0.994, "hole_barrier_ev": 3.404, "insulator_gap_ev": 4.914, "density_g_cm3": 5.607, "optical_permittivity": 4.509}, "standard_errors_of_sampling": {"electron_barrier_ev": 0.086, "hole_barrier_ev": 0.062, "insulator_gap_ev": 0.087, "density_g_cm3": 0.078, "optical_permittivity": 0.066}, "standard_deviation_between_stacks_ev": 0.174, "with_the_glass_edges_from": {"r2scan": {"electron_barrier_ev": 0.355, "hole_barrier_ev": 2.703}, "hse06": {"electron_barrier_ev": 0.897, "hole_barrier_ev": 3.371}, "dielectric_dependent_pbe0_at_rest": {"electron_barrier_ev": 1.164, "hole_barrier_ev": 3.601}}, "partly_crystallised_but_counted_with_the_rest": {"stacks": "0 of 10", "cells_of_the_glass": "0 of 6"}, "definitions": "The barrier for holes is the channel's valence edge less the insulator's, and that for electrons is the insulator's conduction edge less the channel's. By our own rule, the glass's valence edge passes over one filled level for every 20 anions, which in oxides usually puts it 0.2 to 0.7 eV under the highest, and with nitrogen can put it further. Its conduction edge passes over up to as many empty levels that are spread over fewer than ten atoms.", "run_times": ["r²SCAN and HSE06 on the channel's crystal in our DFT code (8 atoms): 64 s on 16 vCPUs (AMD EPYC).", "melt, quench and vibrations of the glass with PET-MAD, 6 runs (105 atoms): 894 to 1,101 s each on 4 vCPUs (Intel Xeon).", "r²SCAN relaxation of the glass in our DFT code, 6 runs (105 atoms): 194 to 494 s each on 16 vCPUs (AMD EPYC).", "levels of the glass in our DFT code, once with HSE06 and twice with dielectric-dependent PBE0, 6 runs (105 atoms): 345 to 821 s each on 16 vCPUs (AMD EPYC, Intel Xeon).", "melt and quench of the insulator on the channel with PET-MAD, 10 runs (250 atoms): 486 to 1,178 s each on 16 vCPUs (AMD EPYC, Intel Xeon).", "r²SCAN relaxation of the stack in our DFT code, 10 runs (250 atoms): 453 to 1,025 s each on 16 vCPUs (AMD EPYC, Intel Xeon)."]}